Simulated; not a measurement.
{"formula": "LaCrSi2", "space_group": "Cmcm", "property": "relaxed structure and formation energy", "method": {"name": "r²SCAN", "program": "dft", "known_error": "On magnetic metals in our tests, it missed measured formation enthalpies by 0.08 eV per atom and volumes by 2% on average. Its competing phases and elements may have used any of our builds. Put on one zero, their energies agreed within 0.13 meV per atom in nine of ten, but about one magnetic run in fifty ended in another state."}, "notes": ["A learned potential took the relaxation's first steps, and DFT finished it. No distortion of lower symmetry was looked for, except any that an order of spins or orbitals brings, so the crystal may be unstable against one.", "The hull is built from a list of measured and predicted phases of these elements, in the same method. Most of those were relaxed by a learned potential and then loosely by DFT, which in a few left the potential's cell as it was.", "In our tests the cohesive energies of 22 transition metals missed by 0.4 eV per atom on average, and a compound carries its elements' errors in proportion.", "The states at the Fermi level are averaged over about 0.1 eV.", "A label such as Si1 counts that element's sites, in the structure's order.", "Our list of phases has no other structure of this formula, so none was compared.", "r²SCAN puts the magnetic metals Cr, Fe and Co too low in energy beside many of their compounds, so one that has been made can seem unstable, most of all where that element is among its competing phases. In our tests, the formation energies of CoSb, Co₂P, Zr₂Co, HfCo₂, FeGe, FeSi and Cr₃Si lay about 0.1 to 0.2 eV per atom above measured ones, but those of Pt's alloys with Cr or Fe (CrPt₃, FePt, FePt₃ and Fe₃Pt) lay about as far below.", "r²SCAN can give a metal moments that are too large, or that the real one lacks, and can choose the wrong order."], "structure": {"cell": {"a": 4.288, "b": 17.66, "c": 4.175}, "sites": [["La", "4c", 0, 0.1001, 0.25], ["Cr", "4c", 0, 0.7506, 0.25], ["Si", "4c", 0, 0.3294, 0.25], ["Si", "4c", 0, 0.4664, 0.25]], "relaxed_in": "r²SCAN", "before_relaxation": {"source": "a guess, made by putting other elements into another crystal's structure, and relaxing or resizing it with learned potentials", "space_group": "Cmcm", "cell": {"a": 4.279, "b": 17.911, "c": 4.139}, "sites": [["La", "4c", 0, 0.0974, 0.25], ["Cr", "4c", 0, 0.7513, 0.25], ["Si", "4c", 0, 0.3272, 0.25], ["Si", "4c", 0, 0.4654, 0.25]]}}, "values": {"formation_energy_eV_per_atom": -0.598, "energy_above_hull_meV_per_atom": 0, "cohesive_energy_eV_per_atom": 4.79, "band_gap_eV": 0.0, "states_at_fermi_level_per_eV_per_atom": 0.37, "unenhanced_sommerfeld_coefficient_mJ_per_K2_per_mol_of_atoms": 0.88, "density_g_per_cm3": 5.19, "volume_Å3_per_atom": 19.76, "magnetic_order": "antiferromagnetic", "kind_of_order_is_decided_in_this_method": true, "net_moment_μB_per_formula_unit": 0.0, "dimensions_of_bonding": 3, "is_polar": false, "nearest_neighbours_Å": {"Si–Si": 2.4, "Cr–Si": 2.52, "La–Si": 3.19}, "neighbours": {"La": "10 Si (2 at 3.19, 4 at 3.21 and 4 at 3.24 Å) and 4 Cr (2 at 3.36 and 2 at 3.42 Å)", "Cr": "4 Si (2 at 2.52 and 2 at 2.56 Å), 4 Cr at 2.99 Å and 4 La (2 at 3.36 and 2 at 3.42 Å)", "Si1": "1 Si at 2.42 Å, 4 Cr (2 at 2.52 and 2 at 2.56 Å) and 4 La at 3.24 Å", "Si2": "3 Si (2 at 2.40 and 1 at 2.42 Å) and 6 La (2 at 3.19 and 4 at 3.21 Å)"}, "lowest_mixture_of_other_formulas": [{"formula": "LaCr2Si2", "space_group": "I4/mmm", "share_of_atoms": 0.598, "formation_energy_eV_per_atom": -0.53, "structure_is_by_analogy": true}, {"formula": "La6Si11", "space_group": "P2_1/c", "share_of_atoms": 0.37, "formation_energy_eV_per_atom": -0.733, "structure_is_by_analogy": true}, {"formula": "CrSi2", "space_group": "I4/mmm", "share_of_atoms": 0.033, "formation_energy_eV_per_atom": -0.267, "structure_is_from": "the Materials Project"}], "energy_above_that_mixture_meV_per_atom": -2}, "notes_on_the_results": {"notes": ["The formation energy is relative to double hcp La, antiferromagnetic bcc Cr and diamond Si.", "The CrSi₂ in the mixture lies 21 meV per atom below a measured form, which is in space group P6_422 (COD 1532201).", "The relaxed crystal is itself among the listed phases, one built by analogy with a form of LaMnSi₂."]}, "run_times": {"relaxation_and_ground_state": ["The learned potential PET-OMat, first guess at the structure, which DFT may not use (8 atoms): 12 s on 4 vCPUs (AMD EPYC).", "r²SCAN single point, 7 runs (8 atoms): from 9 s (270 k-points, light settings) to 20 s (384 k-points, spin-polarised, light settings) on 4 vCPUs (AMD EPYC), summing to 1.8 min.", "r²SCAN single point, 9 runs (spin-polarised): from 9 s (16 atoms, 160 k-points, light settings) to 20 s (8 atoms, 576 k-points) on 16 vCPUs, summing to 2.0 min.", "r²SCAN relaxation, 4 runs (spin-polarised): from 15 s (8 atoms, 270 k-points, 6 steps) to 34 s (16 atoms, 140 k-points, 7 steps) on 16 vCPUs, summing to 86 s.", "r²SCAN single point with band energies (16 atoms, 288 k-points, bands at 170 k-points, spin-polarised): 32 s on 16 vCPUs (AMD EPYC).", "Together these used 71 vCPU-minutes."]}}